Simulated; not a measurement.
{"formula": "PdZn3", "space_group": "Pmmn", "property": "Bader charges", "method": {"name": "r²SCAN, with Bader's analysis of the density", "program": "our DFT code", "known_error": "In our tests on over 100 crystals, our DFT code's and VASP's mean charges of an element differed by 0.01 e in the median, and by about 0.3 e at most, in perchlorates, where our DFT code's match a calculation with all the electrons."}, "notes": ["Sites are numbered by element in the order of the structure's list, and are given only where an element's atoms differ by 0.05 e or more.", "A Bader charge is not an oxidation state: in a salt it's usually smaller, and in an alloy it also counts how the atoms share the space.", "Our own script averages the atoms' charges, and gives any maximum of the density on a bond between two like atoms of a non-metal or metalloid to those atoms.", "Electrons between the atoms, as in an electride, count as an atom's unless the density has a maximum there."], "caution": "The crystal's structure or ground state is in some doubt; see the notes after the results.", "structure": {"origin_choice": 2, "cell": {"a": 4.339, "b": 5.298, "c": 4.827}, "sites": [["Pd", "2a", 0.25, 0.25, 0.1576], ["Zn", "2b", 0.25, 0.75, 0.155], ["Zn", "4e", 0.25, 0.0028, 0.6582]], "relaxed_in": "r²SCAN", "starting_structure": "a calculated one from the Open Quantum Materials Database"}, "values": {"mean_charges_e": {"Pd": -0.68, "Zn": 0.23}, "charges_of_unlike_sites_e": {"Zn1": 0.26, "Zn2": 0.21}, "mean_basin_volumes_Å3": {"Pd": 17.6, "Zn": 12.6}}, "ground_state": {"method": "r²SCAN", "program": "our DFT code", "energy_above_hull_meV_per_atom": 12, "magnetic_order": "none"}, "notes_on_the_results": {"notes": ["The remaining notes are on the crystal's structure and ground state.", "The crystal lies 12 meV per atom above another structure of this formula, one from the Materials Project in space group I4/mmm."]}, "run_times": {"this_property": ["Our DFT code, r²SCAN single point with Bader charges (8 atoms, 784 k-points): 52 s on 4 vCPUs (Intel Xeon)."]}}